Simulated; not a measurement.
{"formula": "C12H11N3", "space_group": "P2_1", "property": "electric field gradients and quadrupole couplings", "method": {"name": "r²SCAN+rVV10", "program": "dft", "known_error": "In our tests on 74 crystals, 83 quadrupole couplings of various elements lay typically 10% from the measured ones, and within 25% four times in five, though small ones can be far off."}, "notes": ["The gradients are for atoms at rest. Vzz is the tensor's principal value of largest size. A coupling is the size of eQVzz/h, for the isotope's tabulated quadrupole moment Q (Stone, IAEA, INDC(NDS)-0833, 2021). A site's number counts its element's sites in the structure's order.", "Our tests had no ²H, and no ¹⁴N in a molecule. Where water or a CH₃, NH₃ or NH₄ group turns, a measured coupling is an average, and can be far smaller.", "The remaining notes are on the crystal's structure and ground state.", "In a crystal of molecules, the gap in r²SCAN+rVV10 was typically 35 to 45% narrower than by G₀W₀ in our tests."], "structure": {"cell": {"a": 9.625, "b": 5.086, "c": 11.063, "beta": 116.44}, "sites": [["C", "2a", 0.1234, -0.0104, 0.1821], ["C", "2a", 0.1392, 0.8561, 0.6857], ["C", "2a", 0.1445, 0.9634, 0.0662], ["C", "2a", 0.1479, 0.8967, 0.565], ["C", "2a", 0.2032, 0.1861, 0.2751], ["C", "2a", 0.2261, 0.6585, 0.7734], ["C", "2a", 0.2445, 0.1298, 0.0434], ["C", "2a", 0.2446, 0.7372, 0.533], ["C", "2a", 0.3042, 0.3534, 0.2543], ["C", "2a", 0.3253, 0.3242, 0.138], ["C", "2a", 0.3244, 0.5, 0.7419], ["C", "2a", 0.3322, 0.5401, 0.6198], ["H", "2a", 0.0447, 0.8593, 0.1991], ["H", "2a", 0.0637, 0.9785, 0.7112], ["H", "2a", 0.0789, 1.0499, 0.4966], ["H", "2a", 0.0817, 0.8127, -0.0072], ["H", "2a", 0.187, 0.2108, 0.3653], ["H", "2a", 0.2183, 0.6249, 0.867], ["H", "2a", 0.2521, 0.7678, 0.439], ["H", "2a", 0.2628, 0.1099, 0.954], ["H", "2a", 0.367, 0.5052, 0.3264], ["H", "2a", 0.4081, 0.4178, 0.5952], ["H", "2a", 0.4407, 0.4514, 0.0269], ["N", "2a", 0.4111, 0.3092, 0.8384], ["N", "2a", 0.426, 0.4857, 0.1122], ["N", "2a", 0.4949, 0.1697, 0.8016]], "relaxed_in": "r²SCAN+rVV10", "starting_structure": "a measured one from the Crystallography Open Database"}, "values": {"sites": {"C1": {"Vzz_1e21_V_per_m2": 2.52, "asymmetry": 0.18}, "C2": {"Vzz_1e21_V_per_m2": 2.89, "asymmetry": 0.18}, "C3": {"Vzz_1e21_V_per_m2": 3.1, "asymmetry": 0.05}, "C4": {"Vzz_1e21_V_per_m2": 2.89, "asymmetry": 0.04}, "C5": {"Vzz_1e21_V_per_m2": 3.06, "asymmetry": 0.11}, "C6": {"Vzz_1e21_V_per_m2": 2.58, "asymmetry": 0.27}, "C7": {"Vzz_1e21_V_per_m2": 2.28, "asymmetry": 0.32}, "C8": {"Vzz_1e21_V_per_m2": 3.1, "asymmetry": 0.12}, "C9": {"Vzz_1e21_V_per_m2": 2.29, "asymmetry": 0.32}, "C10": {"Vzz_1e21_V_per_m2": -3.07, "asymmetry": 0.08}, "C11": {"Vzz_1e21_V_per_m2": -2.61, "asymmetry": 0.57}, "C12": {"Vzz_1e21_V_per_m2": 2.68, "asymmetry": 0.17}, "H1": {"Vzz_1e21_V_per_m2": 2.91, "asymmetry": 0.06, "isotope": "2H", "quadrupole_coupling_size_MHz": 0.201, "highest_NQR_line_MHz": 0.154}, "H2": {"Vzz_1e21_V_per_m2": 2.89, "asymmetry": 0.06, "isotope": "2H", "quadrupole_coupling_size_MHz": 0.2, "highest_NQR_line_MHz": 0.153}, "H3": {"Vzz_1e21_V_per_m2": 2.87, "asymmetry": 0.07, "isotope": "2H", "quadrupole_coupling_size_MHz": 0.198, "highest_NQR_line_MHz": 0.152}, "H4": {"Vzz_1e21_V_per_m2": 2.84, "asymmetry": 0.06, "isotope": "2H", "quadrupole_coupling_size_MHz": 0.196, "highest_NQR_line_MHz": 0.15}, "H5": {"Vzz_1e21_V_per_m2": 2.87, "asymmetry": 0.06, "isotope": "2H", "quadrupole_coupling_size_MHz": 0.199, "highest_NQR_line_MHz": 0.152}, "H6": {"Vzz_1e21_V_per_m2": 2.88, "asymmetry": 0.07, "isotope": "2H", "quadrupole_coupling_size_MHz": 0.199, "highest_NQR_line_MHz": 0.153}, "H7": {"Vzz_1e21_V_per_m2": 2.87, "asymmetry": 0.07, "isotope": "2H", "quadrupole_coupling_size_MHz": 0.198, "highest_NQR_line_MHz": 0.152}, "H8": {"Vzz_1e21_V_per_m2": 2.8, "asymmetry": 0.08, "isotope": "2H", "quadrupole_coupling_size_MHz": 0.193, "highest_NQR_line_MHz": 0.149}, "H9": {"Vzz_1e21_V_per_m2": 2.93, "asymmetry": 0.06, "isotope": "2H", "quadrupole_coupling_size_MHz": 0.203, "highest_NQR_line_MHz": 0.155}, "H10": {"Vzz_1e21_V_per_m2": 2.91, "asymmetry": 0.05, "isotope": "2H", "quadrupole_coupling_size_MHz": 0.201, "highest_NQR_line_MHz": 0.153}, "H11": {"Vzz_1e21_V_per_m2": 2.87, "asymmetry": 0.18, "isotope": "2H", "quadrupole_coupling_size_MHz": 0.198, "highest_NQR_line_MHz": 0.158}, "N1": {"Vzz_1e21_V_per_m2": -7.52, "asymmetry": 0.48, "Vzz_axis": "at 62° to its shortest bond (to N)", "isotope": "14N", "quadrupole_coupling_size_MHz": 3.72, "highest_NQR_line_MHz": 3.23}, "N2": {"Vzz_1e21_V_per_m2": -7.65, "asymmetry": 0.58, "Vzz_axis": "at 90° to the line to its nearest atom, an H", "isotope": "14N", "quadrupole_coupling_size_MHz": 3.78, "highest_NQR_line_MHz": 3.39}, "N3": {"Vzz_1e21_V_per_m2": -11.2, "asymmetry": 0.01, "Vzz_axis": "at 49° to its shortest bond (to N)", "isotope": "14N", "quadrupole_coupling_size_MHz": 5.55, "highest_NQR_line_MHz": 4.18}}}, "ground_state": {"method": "r²SCAN+rVV10", "program": "dft", "energy_above_hull_meV_per_atom": 244, "magnetic_order": "none"}, "notes_on_the_results": {"notes": ["By Löwdin's projections, N1's p orbital along the axis of Vzz holds 1.52 electrons, and the two across it 1.13 each on average; N2's p orbital along the axis of Vzz holds 1.54 electrons, and the two across it 1.18 each on average; N3's p orbital along the axis of Vzz holds 1.50 electrons, and the two across it 1.02 each on average. These counts move charge from anions to cations, so they compare only between sites with like neighbours, and to about 0.03 electron. In our tests such counts followed large changes of a gradient, but not always those of about 10%.", "The remaining notes are on the crystal's structure and ground state.", "Its volume ends 7% smaller than in the measured structure from which it began. The calculation leaves out thermal and zero-point expansion."]}, "run_times": {"this_property": ["r²SCAN+rVV10 single point with electric field gradients (52 atoms, 96 k-points): 24 s on 16 vCPUs (AMD EPYC).", "r²SCAN+rVV10 single point (52 atoms, 96 k-points): 36 s on 16 vCPUs (AMD EPYC).", "Together these used 16 vCPU-minutes."]}}